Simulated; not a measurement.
{"material": "amorphous La₆₁Al₃₉ oxynitride with 5% N", "nominal_atomic_percent": {"Al": 15.83, "La": 24.76, "N": 2.97, "O": 56.44}, "how_its_cells_were_made": "The learned potential PET-MAD-S 1.6 cooled 6 melts of about 101 atoms (starting temperature 3300 to 4100 K) at 73 to 89 K/ps, with its pressure corrected to DFT's, to 45% of their starting temperature, and then to 300 K in a few ps. VASP, in r²SCAN+rVV10 without spin, then relaxed each glass's atoms and volume at 0 K. Springs kept the hot anions from pairing. So fast a quench leaves more disorder than a real glass has, and the composition may really crystallise or unmix.", "cells": 6, "density": {"method": "The volume that VASP's r²SCAN+rVV10 gave after the learned potential's quench.", "known_error": "It was 4% from the measured density (root mean square) in 45 oxide glasses and dense films.", "g_per_cm3": 5.33}, "thermal_conductivity": {"method": "Calculated by the harmonic theory of Allen and Feldman, in r²SCAN+rVV10 without spin, by our plane-wave PAW DFT code. That relaxed each cell's atoms again at its volume, to 0.003 eV/Å, and found its force constants by perturbation theory, at 500 eV and Γ. They were interpolated to 4×4×4 wavevectors, with the long-ranged forces of the Born charges. A mode's diffusivity sums its couplings to the others by the heat flux, and we gave that sum's delta function a Gaussian's standard deviation of 0.97 to 0.99 meV, which is four spacings of the lower half of the modes. The modes have Bose–Einstein statistics, and the structure is frozen at every temperature. Anharmonicity, the long free paths of sound waves, any electrons' heat and a film's interfaces are left out.", "known_error": "It usually reads low, and it failed its check on films. For about 55 bulk oxide glasses at room temperature, it gave a median 0.8 of the measured value, and 0.65 to 1.1 for eight in ten. About a quarter of those were measured as diffusivities, which we multiplied by our own heat capacities. For 19 oxide and nitride films the median was 0.8 too, but that range was 0.5 to 1.6, and it predicted the changes between one laboratory's films no better than assuming none. In–Zn and In–Ga–Zn oxides read 0.45 to 0.75, and no oxide of Hf or Zr could be checked. Other temperatures are nearly unchecked, and the cold values can be much lower still, as Si₃N₄'s was at 100 K.", "numerical_tests": "In tests on three to fourteen oxide cells each, other k-points, a higher cutoff or HSE06 moved the value at 300 K by under 2%. Twice the atoms moved Al₂O₃'s by 2%, and SiO₂'s by −1 ± 8%. VASP's force constants, with our own sum, agreed within 3% in two cells.", "cautions": ["Some of these results are doubtful; see the notes after them."], "at_300_k_w_per_m_k": 0.749, "its_standard_error_over_the_cells": 0.008, "by_cell_at_300_k_w_per_m_k": {"1": 0.75, "2": 0.737, "3": 0.74, "4": 0.74, "5": 0.788, "6": 0.74}, "thermal_diffusivity_at_300_k_mm2_per_s": 0.351, "by_temperature_w_per_m_k": {"100 K": 0.399, "150 K": 0.541, "200 K": 0.638, "250 K": 0.704, "300 K": 0.749, "400 K": 0.804, "500 K": 0.834, "600 K": 0.851}, "notes_on_the_results": {"cautions": ["In cells 1 and 5, some interpolated modes away from Γ are imaginary, and are left out."]}}, "minimum_thermal_conductivity": {"method": "Cahill and Pohl's formula, for comparison, with the speeds of sound from Voigt's averages of VASP's r²SCAN+rVV10 elastic constants. For those a learned potential proposed how the ions follow a strain.", "known_error": "For about 75 oxides and nitrides, the value at 300 K was a median 1.0 times the measured one, and 0.7 to 1.6 for eight in ten. Such cells' Young's moduli average about a fifth under the measured ones, so the speeds are probably a tenth low.", "longitudinal_and_transverse_speeds_km_per_s": [4.95, 2.52], "at_300_k_w_per_m_k": 0.83, "at_high_temperature_w_per_m_k": 0.91}, "thermodynamics": {"method": "Our harmonic sums over the same r²SCAN+rVV10 modes of our DFT code, at constant volume.", "known_error": "They weren't checked against measurements. They leave out anharmonicity, expansion, the glass transition and the configurational entropy.", "heat_capacity_j_per_g_k": {"100 K": 0.184, "150 K": 0.265, "200 K": 0.324, "250 K": 0.368, "300 K": 0.4, "400 K": 0.442, "500 K": 0.465, "600 K": 0.48}, "vibrational_entropy_at_300_k_j_per_k_and_mole_of_atoms": 21.9, "zero_point_energy_mev_per_atom": 64.9}, "vibrations": {"method": "Our sums over the same harmonic r²SCAN+rVV10 modes and Allen–Feldman diffusivities of our DFT code, with the cells pooled. A participation ratio is 1 where all atoms share a mode's energy equally.", "known_error": "They weren't checked against measurements. In four cells of various glasses, VASP's wavenumbers agreed within about 5 cm⁻¹ (root mean square). So small a cell describes the lowest band poorly, and overstates a localised mode's participation ratio.", "columns": ["per cent of the modes", "their mean diffusivity in mm²/s", "per cent of the conductivity at 300 K", "their mean participation ratio at Γ", "per cent of the infrared intensity at Γ, by the Born charges of every cell"], "by_wavenumber_per_cm": {"0 to 50": [2.6, 0.74, 7.2, 0.18, 0.3], "50 to 100": [9.5, 0.485, 16.7, 0.21, 1.5], "100 to 150": [10.6, 0.402, 15.2, 0.27, 4.7], "150 to 200": [9.5, 0.315, 10.4, 0.38, 8.5], "200 to 250": [8.8, 0.279, 8.3, 0.41, 11.2], "250 to 300": [9.0, 0.319, 9.1, 0.38, 11.8], "300 to 350": [8.2, 0.352, 8.7, 0.37, 10.7], "350 to 400": [7.2, 0.387, 7.9, 0.39, 7.1], "400 to 450": [5.9, 0.381, 5.9, 0.4, 5.2], "450 to 500": [4.9, 0.357, 4.3, 0.37, 3.9], "500 to 550": [3.7, 0.247, 2.0, 0.26, 2.6], "550 to 600": [2.4, 0.126, 0.6, 0.17, 2.5], "600 to 650": [3.0, 0.136, 0.7, 0.16, 4.9], "650 to 700": [3.3, 0.143, 0.8, 0.14, 5.7], "700 to 750": [3.7, 0.155, 0.8, 0.14, 6.5], "750 to 800": [3.4, 0.158, 0.7, 0.13, 5.3], "800 to 850": [2.4, 0.131, 0.4, 0.08, 4.5], "850 to 900": [1.2, 0.141, 0.2, 0.05, 1.7], "900 to 950": [0.6, 0.035, 0.0, 0.02, 1.3], "950 to 1000": [0.1, 0.023, 0.0, 0.02, 0.1]}}, "dielectric_response": {"method": "Perturbation theory in r²SCAN+rVV10 by our DFT code, on a shifted 2×2×2 mesh, with the ions' part from the harmonic modes at Γ. One soft mode can dominate that part in a cell, so these are medians over every cell.", "known_error": "These weren't themselves checked against measurements. In 356 oxide cells both constants were a median 2% above those of a method in VASP, whose static constant erred by about 25% against measured oxides. That one was 1.6 to 1.8 times too high for five of nine films with much La or Zr, and only 0.4 to 0.6 of the four highest measured constants, those of Nb₂O₅, SrTa₂O₆, LaLuO₃ and a bismuth borate.", "electronic_dielectric_constant": 3.88, "static_dielectric_constant": 19.8, "mean_born_charges_e": {"Al": 2.6, "La": 4.02, "N": -2.6, "O": -2.35}}, "run_times": ["r²SCAN+rVV10 relaxation, perturbation theory with a field and Allen–Feldman sums in our DFT code, 6 runs (101 atoms): 548 to 626 s each on 16 vCPUs (AMD EPYC)."]}